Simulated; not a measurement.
{"formula": "Y6Co2Bi", "space_group": "Immm", "property": "relaxed structure and formation energy", "method": {"name": "r²SCAN", "program": "dft", "known_error": "On magnetic metals in our tests, it missed measured formation enthalpies by 0.08 eV per atom and volumes by 2% on average. Its competing phases and elements may have used any of our builds. Put on one zero, their energies agreed within 0.13 meV per atom in nine of ten, but about one magnetic run in fifty ended in another state."}, "notes": ["A learned potential took the relaxation's first steps, and DFT finished it. No distortion of lower symmetry was looked for, except any that an order of spins or orbitals brings, so the crystal may be unstable against one.", "The values with spin–orbit coupling rest on a further run, with no atom moved and the spins started along c. All the others leave it out.", "The hull is built from a list of measured and predicted phases of these elements, in the same method. Most of those were relaxed by a learned potential and then loosely by DFT, which in a few left the potential's cell as it was.", "In our tests the cohesive energies of 22 transition metals missed by 0.4 eV per atom on average, and a compound carries its elements' errors in proportion.", "Without spin–orbit coupling, which lowers free atoms of Tl, Pb, Bi and Po, the cohesive energy is too high.", "The states at the Fermi level are averaged over about 0.1 eV.", "A label such as Y1 counts that element's sites, in the structure's order.", "The formation energy is relative to hcp Y (ferromagnetic in r²SCAN, unlike the real metal; the moments lower that metal by about 40 meV per Y atom), ferromagnetic fcc Co (lower in r²SCAN than its usual form) and rhombohedral Bi.", "Our list of phases has no other structure of this formula, so none was compared.", "r²SCAN puts the magnetic metals Cr, Fe and Co too low in energy beside many of their compounds, so one that has been made can seem unstable, most of all where that element is among its competing phases. In our tests, the formation energies of CoSb, Co₂P, Zr₂Co, HfCo₂, FeGe, FeSi and Cr₃Si lay about 0.1 to 0.2 eV per atom above measured ones, but those of Pt's alloys with Cr or Fe (CrPt₃, FePt, FePt₃ and Fe₃Pt) lay about as far below.", "r²SCAN can give a metal moments that are too large, or that the real one lacks, and can choose the wrong order."], "structure": {"cell": {"a": 9.514, "b": 9.818, "c": 10.127}, "sites": [["Y", "8l", 0, 0.2925, 0.2373], ["Y", "8m", 0.1798, 0, 0.1738], ["Y", "8n", 0.2848, 0.3189, 0], ["Co", "4g", 0, 0.1604, 0], ["Co", "4i", 0, 0, 0.3909], ["Bi", "2b", 0, 0.5, 0.5], ["Bi", "2d", 0.5, 0, 0.5]], "relaxed_in": "r²SCAN", "before_relaxation": {"source": "a calculated one from the Alexandria database", "space_group": "Immm", "cell": {"a": 9.51, "b": 9.767, "c": 10.085}, "sites": [["Y", "8l", 0, 0.2893, 0.2346], ["Y", "8m", 0.1834, 0, 0.1757], ["Y", "8n", 0.2856, 0.3163, 0], ["Co", "4g", 0, 0.1548, 0], ["Co", "4i", 0, 0, 0.3891], ["Bi", "2b", 0, 0.5, 0.5], ["Bi", "2d", 0.5, 0, 0.5]]}}, "values": {"formation_energy_eV_per_atom": -0.27, "energy_above_hull_meV_per_atom": 59, "cohesive_energy_eV_per_atom": 4.32, "band_gap_eV": 0.0, "states_at_fermi_level_per_eV_per_atom": 0.55, "unenhanced_sommerfeld_coefficient_mJ_per_K2_per_mol_of_atoms": 1.29, "density_g_per_cm3": 6.04, "volume_Å3_per_atom": 26.28, "magnetic_order": "antiferromagnetic", "kind_of_order_is_decided_in_this_method": true, "net_moment_μB_per_formula_unit": 0.0, "formation_energy_with_spin_orbit_eV_per_atom": -0.26, "band_gap_with_spin_orbit_eV": 0.0, "states_at_fermi_level_with_spin_orbit_per_eV_per_atom": 0.55, "dimensions_of_bonding": 3, "is_polar": false, "nearest_neighbours_Å": {"Co–Co": 2.21, "Y–Co": 2.73, "Y–Bi": 3.15}, "neighbours": {"Y1": "2 Co at 2.73 and 3.27 Å, 2 Bi at 3.15 and 3.35 Å and 6 Y (2 at 3.40, 2 at 3.53 and 2 at 3.63 Å)", "Y2": "3 Co (1 at 2.79 and 2 at 2.92 Å), 10 Y at 3.40 to 3.77 Å and 1 Bi at 3.52 Å", "Y3": "3 Co (2 at 2.93 and 1 at 3.13 Å), 2 Bi at 3.24 and 3.74 Å and 9 Y at 3.53 to 3.77 Å", "Co1": "8 Y (2 at 2.73, 4 at 2.92 and 2 at 3.13 Å), 1 Co at 3.15 Å and 1 Bi at 3.33 Å", "Co2": "1 Co at 2.21 Å and 8 Y (2 at 2.79, 4 at 2.93 and 2 at 3.27 Å)", "Bi1": "12 Y (4 at 3.35, 4 at 3.52 and 4 at 3.74 Å) [icosahedron]", "Bi2": "8 Y (4 at 3.15 and 4 at 3.24 Å) and 2 Co at 3.33 Å"}, "lowest_mixture_of_other_formulas": [{"formula": "Y12Co5Bi", "space_group": "Immm", "share_of_atoms": 0.667, "formation_energy_eV_per_atom": -0.211, "structure_is_from": "the Materials Project"}, {"formula": "Y5CoBi2", "space_group": "Pnma", "share_of_atoms": 0.296, "formation_energy_eV_per_atom": -0.633, "structure_is_by_analogy": true}, {"formula": "Y", "share_of_atoms": 0.037}], "energy_above_that_mixture_meV_per_atom": 59}, "run_times": {"relaxation_and_ground_state": ["The learned potential PET-OMat, first guess at the structure, which DFT may not use (18 atoms): 8 s on 4 vCPUs (Intel Xeon).", "r²SCAN single point, 2 runs (18 atoms): 37 s (96 k-points, light settings) and 78 s (3×3×3 k-mesh, spin-polarised) on 4 vCPUs (Intel Xeon).", "r²SCAN single point, 24 runs (spin-polarised): from 25 s (18 atoms, 96 k-points, light settings) to 2.3 min (36 atoms, 48 k-points, light settings) on 16 vCPUs, summing to 28 min.", "r²SCAN relaxation, 3 runs (spin-polarised): from 79 s (18 atoms, 96 k-points, 6 steps) to 2.1 min (36 atoms, 48 k-points, 5 steps) on 16 vCPUs (Intel Xeon), summing to 4.8 min.", "r²SCAN single point with band energies (36 atoms, 96 k-points, bands at 87 k-points, spin-polarised): 4.2 min on 16 vCPUs (Intel Xeon).", "r²SCAN single point with density of states (36 atoms, 30 k-points, 240-point k-mesh for the density of states, spin-polarised): 2.7 min on 16 vCPUs (Intel Xeon).", "r²SCAN+SOC single point with density of states (36 atoms, 30 k-points, 240-point k-mesh for the density of states): 10 min on 16 vCPUs (Intel Xeon).", "Together these used 13 vCPU-hours."]}}